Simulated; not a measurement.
{"material": "amorphous TeO₂", "defect": "Sr in place of Te", "method": "These results are calculated by density functional theory, in the hybrid HSE06 unless a key names another functional. The film is modelled by 6 periodic cells, with no surface, which were chosen from 8 for a low energy and a wide gap. First the learned potential PET-MAD-S 1.6 quenched them from the melt at about 50 K/ps, with springs to keep hot anions from pairing. r²SCAN then aged each by keeping whichever of over 100 local disturbances lowered it, and r²SCAN+rVV10 relaxed it to zero stress. Plain r²SCAN then relaxed its atoms once more. Each site is a random Te atom of a cell. The film only relaxes about the defect, and isn't melted or annealed with it, so an impurity that was there during growth may be bonded otherwise. Our plane-wave PAW DFT code relaxed each charge at fixed volume and spin, first in r²SCAN (500 eV) from distorted starts and from the neighbouring charges' structures, and then in HSE06 (450 eV) from the best of those, at Γ. Spin–orbit coupling and zero-point motion are left out. Charged cells have Kumagai and Oba's correction, and vertical levels that of Gake et al., both in our own code, with the film's dielectric constants from perturbation theory in r²SCAN, at Γ in one to three of its cells.", "known_error": "In our tests, mostly on vacancies, H and main-group guests in oxides and nitrides, a site's thermodynamic level in HSE06 moved by 0.05 eV in VASP at the same structures (root mean square), by 0.2 in a cell four times as large, and by 0.2 with 60% more starts, which moved a mean of six sites by 0.1. Most hardly moved, and a few by 1 eV or more. Those starts moved HSE06's vertical levels by 0.4 eV, and formation energies in both HSE06 and r²SCAN by 0.2, apart from two sites in Si₃N₄. Where we compared them, HSE06's gaps of such cells lay from about 1.5 eV under measured ones (SiO₂ and AlN) to about 1 over (Nb₂O₅), so whether a level near an edge is in a real film's gap isn't settled.", "check_against_measurements": "In HSE06, eleven vertical levels in amorphous oxides were 0.9 eV from measured absorption, photoemission and detrapping energies (root mean square), which misses our bar of 0.6, though an absorption also has the attraction that these leave out. The error in a change was 1.2 eV, against 2.1 for predicting none. HSE06's thermodynamic levels in two silicate glasses failed against redox potentials in melts: under 80% of pairs were in order, and changes were worse than predicting none. A melt compensates each charge and these cells don't, and the errors follow the defect's charge, by about 1 eV for each unit.", "definitions": "A level is the Fermi level at which two relaxed charges are equal in energy, whatever barrier lies between them. A vertical level keeps the atoms of its first charge, and has no attraction between electron and hole. Each method's edges are its own highest filled and lowest empty levels of the same cell with nothing added. They can be tail states, and they and the film's own traps can lie on the miscoordinated atoms that a fast quench leaves. U is the level at which a charge gains an electron less that at which it loses one. It is given only at sites where every carrier is on or beside the defect, and the spin on the Sr changes in both steps with no bond between anions made or broken, so its mean needn't be the difference of the mean levels. A carrier counts as spread if under about half of it lies in a sphere of 15 atoms' volume. So small a cell can't hold a shallow, hydrogen-like state. A state with no unpaired electron is spin-restricted. Each method has its own state of each charge, which is the lowest that it found, except that one with a spread carrier has to be 0.7 eV lower to count, and one with a carrier trapped elsewhere 0.5 eV. Charges that weren't tried can be lower, as the film itself can trap further carriers. A bond is any contact within 0.45 Å of the covalent radii's sum that no third atom bridges at over 80°. Formation energies have the Fermi level at the method's own valence edge, and exchange atoms with fcc Sr and trigonal Te. They leave out what the glass itself gained, where undoing the defect shows a gain. If the Sr held all the change, its formal valence would be the charge plus 4. An atom's spin or share is that in its Voronoi cell.", "charges_tried": ["0", "−1", "−2"], "site": "1 of 6", "place_angstrom": [6.3, 6.21, 10.78], "bonds_of_the_Te_that_was_there_in_r2scan": "O at 1.84, O at 1.93, O at 2.12, O at 2.30 Å", "the_host_cells_atoms_by_number_of_bonds_in_r2scan": {"O": {"1": 5, "2": 60, "3": 3}, "Te": {"3": 7, "4": 22, "5": 5}}, "structure_before_relaxing_made_from_the_r2scan_host": {"lattice_angstrom": [[11.894, 0.206, -0.217], [0.2, 11.79, -0.19], [-0.205, -0.193, 11.288]], "positions_angstrom": {"O1": [2.21, 4.46, 8.85], "O2": [6.53, 3.97, 1.9], "O3": [2.12, 2.69, 11.15], "O4": [11.1, 4.99, 8.81], "O5": [1.44, 1.17, 5.72], "O6": [6.13, 6.05, 4.78], "O7": [7.76, 10.68, 8.8], "O8": [3.47, 2.15, 4.01], "O9": [0.58, 11.64, 7.72], "O10": [4.04, 11.65, 2.13], "O11": [8.65, 6.11, 3.17], "O12": [6.96, 3.27, 10.67], "O13": [4.02, 6.39, 2.99], "O14": [11.91, 0.46, 3.12], "O15": [9.44, 11.64, 6.74], "O16": [11.29, 5.14, 3.7], "O17": [0.77, 2.65, 7.85], "O18": [10.37, 1.85, 8.34], "O19": [0.16, 1.11, 0.31], "O20": [1.53, 3.84, 5.08], "O21": [10.09, 8.66, 6.51], "O22": [5.46, 8.02, -0.39], "O23": [8.98, 9.39, 4.26], "O24": [7.73, 1.47, 8.66], "O25": [0.63, 7.56, 5.93], "O26": [10.71, 2.7, 3.74], "O27": [9.39, 2.39, 10.83], "O28": [6.33, 3.64, 8.11], "O29": [0.35, 8.3, 0.06], "O30": [11.64, 10.17, 4.73], "O31": [12.02, 7.44, 8.4], "O32": [8.0, 5.2, 6.69], "O33": [4.45, 2.4, 1.49], "O34": [3.13, 10.97, 8.52], "O35": [6.31, 9.31, 4.56], "O36": [0.74, 5.66, 11.02], "O37": [1.7, 5.24, 2.71], "O38": [11.4, 3.94, 1.26], "O39": [2.45, 9.65, 5.96], "O40": [6.12, 10.71, 0.48], "O41": [1.03, 10.29, 10.0], "O42": [5.08, 10.09, 6.92], "O43": [4.25, 8.02, 4.93], "O44": [8.81, 5.07, 0.49], "O45": [7.54, 7.85, 6.52], "O46": [4.6, 9.09, 2.47], "O47": [10.01, 6.34, 5.62], "O48": [10.79, 3.91, 6.27], "O49": [5.95, 3.59, 5.44], "O50": [4.11, 0.69, 6.38], "O51": [7.52, 6.53, 9.45], "O52": [8.77, 10.65, 0.3], "O53": [3.41, 1.8, 8.74], "O54": [6.19, 1.81, 3.61], "O55": [4.81, 6.1, 9.04], "O56": [1.64, 10.48, 1.33], "O57": [2.61, 7.63, 10.27], "O58": [3.59, 5.32, 0.14], "O59": [3.02, 0.16, 11.17], "O60": [1.59, 7.94, 3.24], "O61": [7.55, 11.6, 4.53], "O62": [8.55, 2.24, 5.02], "O63": [9.66, 8.86, 9.7], "O64": [9.25, 0.77, 2.26], "O65": [7.17, 1.32, 0.73], "O66": [2.77, 7.43, 7.61], "O67": [7.71, 7.5, 0.85], "O68": [11.44, 9.77, 2.12], "Te69": [6.1, 5.13, 6.54], "Te70": [9.26, 6.58, 1.53], "Te71": [10.16, 0.87, 3.9], "Te72": [7.91, 9.32, 10.11], "Te73": [1.35, 8.66, 7.29], "Te74": [10.76, 8.46, 4.71], "Te75": [4.12, 7.83, 9.1], "Te76": [2.84, 1.34, 1.45], "Te77": [12.37, 4.76, 7.45], "Te78": [7.64, 11.56, 1.57], "Te79": [4.21, 9.98, 5.25], "Te80": [1.49, 0.18, 9.62], "Te81": [2.44, 6.72, 0.54], "Te82": [5.63, 7.49, 3.6], "Te83": [2.8, 2.44, 5.76], "Te84": [0.64, 3.61, 3.24], "Te85": [5.13, 3.34, 3.06], "Te86": [1.01, 10.26, 3.34], "Te87": [6.88, 1.57, 5.43], "Te88": [11.19, 6.9, 9.94], "Te89": [11.53, 1.53, 6.77], "Te90": [3.37, 3.54, 10.01], "Te91": [9.76, 4.54, 4.77], "Te92": [4.47, 0.24, 8.17], "Te93": [7.79, 9.93, 5.64], "Te94": [7.96, 3.34, 9.02], "Te95": [9.04, 7.0, 7.18], "Te96": [11.92, 10.37, 0.14], "Te97": [2.41, 6.52, 4.06], "Te98": [9.42, 11.98, 8.54], "Te99": [8.15, 3.11, 1.05], "Te100": [4.36, 10.14, 0.96], "Te101": [11.28, 2.83, 10.88], "Sr102": [6.3, 6.21, 10.78]}}, "gap_in_hse06_ev": 4.0, "gap_in_r2scan_ev": 3.18, "levels": [{"charges": "0/−1", "above_valence_edge_in_hse06_ev": 2.08, "below_conduction_edge_in_hse06_ev": 1.92, "above_valence_edge_in_r2scan_ev": 1.51, "notes_on_hse06": ["Here a carrier lies mainly on the film's atoms beyond the defect's first neighbours at charge 0 and −1, in a trap that the film has anyway or that the defect made."]}, {"charges": "−1/−2", "above_valence_edge_in_hse06_ev": 0.95, "below_conduction_edge_in_hse06_ev": 3.05, "above_valence_edge_in_r2scan_ev": 0.57, "notes_on_hse06": ["Here a carrier lies mainly on the film's atoms beyond the defect's first neighbours at charge −1, in a trap that the film has anyway or that the defect made."]}, {"charges": "0/−2", "above_valence_edge_in_hse06_ev": 1.51, "below_conduction_edge_in_hse06_ev": 2.49, "above_valence_edge_in_r2scan_ev": 1.04, "notes_on_hse06": ["Here a carrier lies mainly on the film's atoms beyond the defect's first neighbours at charge 0, in a trap that the film has anyway or that the defect made."]}], "states_in_hse06": [{"charge": "0", "unpaired_electrons": 0, "carriers": "some trapped elsewhere in the film", "lowest_of_the_charges_tried_at_fermi_levels": "below 1.51 eV", "formation_energy_in_r2scan_ev": -4.92, "bonds_of_the_added_Sr": "O at 2.53, O at 2.55, O at 2.56, O at 2.60, O at 2.62, O at 2.63, O at 2.77, O at 2.91 Å", "trapped_pairs": [{"what": "two holes, on a Te that five or six short bonds show to be hexavalent", "mainly_on": [{"atom": "Te80", "from_the_added_atom_angstrom": 7.4, "bonds": "O at 1.86, O at 1.91, O at 1.93, O at 1.95, O at 1.95, O at 1.96 Å"}]}], "unpaired_electrons_tried_in_either_method": [0, 2], "starts": {"HSE06": 2, "r²SCAN": 25}, "largest_force_ev_per_angstrom": 0.026, "relaxed_positions_of_atoms_that_moved_over_0.15_angstrom": {"O1": [2.14, 4.58, 8.71], "O2": [6.42, 4.0, 1.68], "O3": [1.68, 3.08, 11.17], "O4": [10.93, 5.16, 8.62], "O5": [1.39, 1.29, 5.84], "O6": [4.81, 6.31, 5.34], "O8": [3.48, 2.01, 4.13], "O9": [0.74, 11.91, 8.03], "O10": [4.23, 11.37, 2.3], "O11": [8.85, 6.12, 3.23], "O12": [7.14, 3.33, 10.57], "O13": [3.97, 6.48, 2.78], "O15": [9.3, 11.52, 6.81], "O17": [0.61, 2.82, 7.93], "O18": [10.21, 1.78, 8.25], "O19": [0.4, 1.19, -0.4], "O21": [9.87, 8.87, 6.52], "O22": [5.31, 8.17, -0.28], "O23": [9.02, 9.75, 4.35], "O27": [9.56, 2.29, 10.88], "O28": [6.53, 3.5, 7.81], "O31": [12.01, 7.62, 8.38], "O32": [7.24, 5.94, 6.48], "O33": [4.32, 2.2, 1.52], "O34": [3.15, 10.84, 8.74], "O35": [5.93, 8.88, 5.22], "O38": [11.54, 3.73, 1.17], "O39": [2.66, 9.72, 6.1], "O40": [6.15, 10.77, 0.3], "O42": [5.16, 10.32, 7.14], "O43": [3.81, 8.45, 4.2], "O44": [8.97, 5.02, 0.59], "O45": [7.21, 8.06, 8.36], "O46": [5.71, 8.97, 2.35], "O49": [6.08, 3.9, 5.1], "O50": [3.99, 0.86, 6.68], "O51": [7.82, 5.53, 9.19], "O53": [2.7, 1.55, 9.14], "O54": [6.26, 1.86, 3.47], "O58": [3.58, 5.38, 0.0], "O59": [2.84, 0.15, 11.33], "O60": [1.33, 7.85, 3.03], "O61": [7.22, 11.55, 4.96], "O65": [7.33, 1.28, 0.57], "O67": [8.15, 7.54, 0.86], "Te69": [5.55, 4.99, 6.54], "Te70": [9.53, 6.55, 1.54], "Te74": [10.66, 8.48, 4.87], "Te76": [2.93, 0.92, 1.89], "Te77": [12.11, 4.88, 7.22], "Te79": [4.36, 10.06, 5.31], "Te80": [1.61, 0.13, 9.82], "Te81": [2.37, 6.77, 0.41], "Te82": [5.47, 7.48, 3.85], "Te85": [5.15, 3.33, 2.88], "Te86": [0.98, 10.08, 3.35], "Te87": [6.8, 1.69, 5.36], "Te88": [11.14, 7.03, 9.85], "Te90": [3.03, 3.63, 10.0], "Te91": [9.73, 4.78, 4.66], "Te92": [4.44, 0.1, 8.31], "Te93": [8.17, 10.12, 5.99], "Te94": [8.05, 3.36, 8.87], "Te95": [8.36, 6.72, 7.84], "Te97": [2.37, 6.56, 3.88], "Te98": [9.32, 11.98, 8.68], "Te99": [8.39, 3.01, 0.88], "Te100": [4.76, 9.66, 0.93], "Te101": [11.51, 3.06, 10.68], "Sr102": [6.24, 5.72, 11.18]}}, {"charge": "−1", "unpaired_electrons": 1, "carriers": "some trapped elsewhere in the film", "formation_energy_in_r2scan_ev": -3.41, "correction_included_in_hse06_ev": -0.01, "bonds_of_the_added_Sr": "O at 2.51, O at 2.56, O at 2.57, O at 2.61, O at 2.62, O at 2.67, O at 2.73, O at 2.80 Å", "atoms_with_most_spin": [{"atom": "Te80", "spin": 0.25, "from_the_added_atom_angstrom": 7.3, "bonds": "O at 1.88, O at 1.96, O at 2.02, O at 2.04, O at 2.23, O at 2.24 Å"}, {"atom": "O19", "spin": 0.2, "from_the_added_atom_angstrom": 7.4, "bonds": "Te at 1.90, Te at 2.23 Å"}, {"atom": "O53", "spin": 0.18, "from_the_added_atom_angstrom": 5.7, "bonds": "Te at 2.10, Te at 2.17, Te at 2.24 Å"}, {"atom": "O9", "spin": 0.14, "from_the_added_atom_angstrom": 8.6, "bonds": "Te at 1.90, Te at 2.04 Å"}], "unpaired_electrons_tried_in_either_method": [1], "starts": {"HSE06": 3, "r²SCAN": 19}, "largest_force_ev_per_angstrom": 0.024, "relaxed_positions_of_atoms_that_moved_over_0.15_angstrom": {"O1": [2.21, 4.53, 8.66], "O2": [6.39, 3.96, 1.74], "O3": [1.75, 2.88, 11.0], "O4": [11.03, 5.11, 8.7], "O6": [4.89, 6.31, 5.41], "O9": [0.66, 11.83, 7.92], "O10": [4.19, 11.37, 2.31], "O11": [8.83, 6.16, 3.27], "O13": [3.98, 6.47, 2.84], "O15": [9.25, 11.56, 6.79], "O17": [0.64, 2.76, 7.92], "O18": [10.21, 1.77, 8.26], "O19": [0.21, 1.11, -0.05], "O21": [9.86, 8.92, 6.53], "O22": [5.26, 8.17, -0.24], "O23": [8.97, 9.72, 4.35], "O24": [7.69, 1.38, 8.83], "O25": [0.57, 7.72, 5.97], "O28": [6.52, 3.49, 7.9], "O32": [7.29, 5.87, 6.56], "O33": [4.31, 2.21, 1.55], "O34": [3.13, 10.9, 8.72], "O35": [5.98, 8.93, 5.16], "O38": [11.54, 3.85, 1.2], "O39": [2.55, 9.8, 6.03], "O42": [5.04, 10.28, 7.11], "O43": [3.8, 8.38, 4.32], "O44": [8.84, 5.03, 0.68], "O45": [7.2, 8.06, 8.35], "O46": [5.62, 8.97, 2.39], "O49": [6.05, 3.86, 5.17], "O50": [4.04, 0.81, 6.54], "O51": [7.83, 5.55, 9.28], "O53": [3.03, 1.62, 8.92], "O55": [4.92, 6.17, 8.96], "O57": [2.62, 7.57, 10.12], "O59": [2.92, 0.14, 11.32], "O60": [1.36, 7.83, 3.04], "O61": [7.22, 11.56, 4.94], "O63": [9.59, 8.7, 9.78], "O66": [2.85, 7.56, 7.55], "O67": [8.07, 7.57, 0.92], "Te69": [5.56, 4.98, 6.61], "Te70": [9.46, 6.58, 1.57], "Te74": [10.65, 8.49, 4.88], "Te76": [2.91, 0.91, 1.84], "Te77": [12.2, 4.85, 7.27], "Te79": [4.33, 10.08, 5.31], "Te80": [1.57, 0.18, 9.82], "Te82": [5.48, 7.48, 3.89], "Te86": [0.95, 10.11, 3.34], "Te90": [3.11, 3.54, 9.93], "Te91": [9.74, 4.83, 4.73], "Te93": [8.13, 10.11, 5.98], "Te95": [8.38, 6.71, 7.91], "Te97": [2.36, 6.55, 3.91], "Te98": [9.33, 11.96, 8.67], "Te100": [4.7, 9.67, 0.95], "Te101": [11.39, 2.94, 10.78], "Sr102": [6.17, 5.73, 11.21]}}, {"charge": "−2", "unpaired_electrons": 0, "lowest_of_the_charges_tried_at_fermi_levels": "above 1.51 eV", "formation_energy_in_r2scan_ev": -2.83, "correction_included_in_hse06_ev": 0.13, "bonds_of_the_added_Sr": "O at 2.51, O at 2.56, O at 2.58, O at 2.60, O at 2.63, O at 2.65, O at 2.68, O at 2.71 Å", "unpaired_electrons_tried_in_either_method": [0], "starts": {"HSE06": 2, "r²SCAN": 11}, "largest_force_ev_per_angstrom": 0.016, "relaxed_positions_of_atoms_that_moved_over_0.15_angstrom": {"O1": [2.24, 4.47, 8.65], "O2": [6.37, 3.91, 1.73], "O3": [1.85, 2.82, 10.98], "O6": [4.98, 6.31, 5.45], "O10": [4.15, 11.35, 2.26], "O11": [8.83, 6.2, 3.29], "O15": [9.21, 11.58, 6.72], "O18": [10.23, 1.73, 8.2], "O21": [9.86, 8.94, 6.52], "O22": [5.26, 8.17, -0.27], "O23": [8.95, 9.67, 4.31], "O24": [7.74, 1.35, 8.87], "O25": [0.56, 7.72, 5.98], "O28": [6.59, 3.44, 7.9], "O32": [7.37, 5.8, 6.59], "O33": [4.31, 2.17, 1.53], "O35": [6.01, 8.96, 5.1], "O36": [0.88, 5.68, 10.95], "O39": [2.51, 9.81, 6.0], "O42": [5.02, 10.24, 7.08], "O43": [3.81, 8.34, 4.4], "O44": [8.74, 5.04, 0.73], "O45": [7.2, 8.02, 8.3], "O46": [5.54, 8.95, 2.38], "O49": [6.06, 3.82, 5.18], "O50": [4.15, 0.81, 6.48], "O51": [7.87, 5.55, 9.31], "O55": [4.94, 6.17, 8.93], "O57": [2.64, 7.57, 10.08], "O58": [3.74, 5.42, 0.08], "O60": [1.37, 7.81, 3.08], "O61": [7.23, 11.54, 4.87], "O62": [8.51, 2.14, 4.9], "O63": [9.52, 8.57, 9.77], "O66": [2.88, 7.57, 7.51], "O67": [8.01, 7.59, 0.94], "Te69": [5.63, 4.95, 6.63], "Te70": [9.41, 6.59, 1.57], "Te72": [7.81, 9.19, 10.1], "Te74": [10.65, 8.46, 4.88], "Te76": [2.86, 0.87, 1.74], "Te77": [12.26, 4.78, 7.32], "Te81": [2.56, 6.79, 0.42], "Te82": [5.49, 7.47, 3.89], "Te85": [5.04, 3.25, 2.93], "Te86": [0.94, 10.12, 3.36], "Te90": [3.2, 3.46, 9.89], "Te91": [9.76, 4.85, 4.77], "Te93": [8.11, 10.09, 5.93], "Te95": [8.43, 6.7, 7.95], "Te100": [4.67, 9.69, 0.93], "Sr102": [6.14, 5.72, 11.19]}}]}